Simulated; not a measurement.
{"formula": "Rb4PdO2", "space_group": "R-3m", "property": "effective masses", "method": {"name": "r²SCAN+rVV10 without spin–orbit coupling or phonons, as the bare bands' conductivity masses, averaged over each edge's carriers at 300 K", "program": "The DFT code and BoltzTraP2 26.3.1"}, "notes": ["A carrier's mass is the harmonic mean over directions.", "The distance to the next band is the least at one k-point, among the states within 0.1 eV of the edge.", "Coordinates of k are in the reciprocal axes of the conventional cell.", "The remaining notes are on the crystal's structure and ground state.", "In our tests on compounds of Rh, Ir, Pd, Pt or Au with oxygen or a halogen, the gap in r²SCAN+rVV10 was typically 30 to 50% narrower than HSE06's, which may itself be too wide."], "caution": "Some of these results are doubtful; see the notes after them.", "structure": {"cell": {"a": 5.06, "c": 22.637}, "sites": [["Rb", "6c", 0, 0, 0.2111], ["Rb", "6c", 0, 0, 0.3911], ["Pd", "3a", 0, 0, 0], ["O", "6c", 0, 0, 0.0926]], "relaxed_in": "r²SCAN+rVV10", "starting_structure": "a calculated one from the Alexandria database"}, "values": {"electron_mass_mₑ": 0.98, "electron_masses_by_direction_mₑ": {"in the ab plane": 1.1, "along c": 0.77}, "electron_density_of_states_mass_mₑ": 1.0, "effective_density_of_conduction_states_at_300_K_per_cm3": 2.6e+19, "conduction_bottom_at": "Γ", "distance_to_the_next_conduction_band_eV": 2.17, "hole_mass_mₑ": 16, "hole_masses_by_direction_mₑ": {"in the ab plane": 20, "along c": 12}, "hole_density_of_states_mass_mₑ": 21, "effective_density_of_valence_states_at_300_K_per_cm3": 2.4e+21, "valence_top_at": "zone-boundary point k = (0.5, 0, 0.5)", "distance_to_the_next_valence_band_eV": 0.0}, "ground_state": {"method": "r²SCAN+rVV10", "program": "dft", "energy_above_hull_meV_per_atom": 54, "magnetic_order": "none"}, "notes_on_the_results": {"notes": ["The gap of these bands, 1.27 eV, is well under HSE06's with spin–orbit coupling, 2.25, so their edges may be other states than the real ones, or have other shapes."], "on_the_method": {"known_error": "We have no test on bands as narrow as its holes', whose masses depend strongly on the functional, and whose real carriers often hop as small polarons."}}, "run_times": {"this_property": ["r²SCAN+rVV10 single point with band energies, 2 runs (7 atoms, 64 k-points): 11 s (bands at 40 k-points) and 16 s (bands at 71 k-points) on 4 vCPUs (Intel Xeon).", "r²SCAN+rVV10 single point with band energies, 3 runs (7 atoms, 64 k-points): from 8 s (bands at 138 k-points) to 20 s (bands at 320 k-points) on 16 vCPUs (Intel Xeon), summing to 36 s.", "BoltzTraP2, band interpolation and Boltzmann transport (7 atoms, 3 bands, 209 irreducible k-points): 5 s on 4 vCPUs (AMD EPYC).", "Together these used 12 vCPU-minutes."]}}